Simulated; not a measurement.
{"formula": "Ba4Pb2Zn4B14O31", "space_group": "P1", "property": "spontaneous polarisation and its reversal", "method": {"name": "r²SCAN, by the Berry phase along a path from a relaxed non-polar structure, at 0 K", "program": "The DFT code, with our own scripts for that structure, the path, the branch and the barrier", "known_error": "In our tests on 22 ferroelectric phases, the polarisation at 0 K was typically 28% from the one measured at finite temperature and usually too high, by half or more in all five with barriers under 5 meV per atom. At worst it was 6.6 times the measured one in SrBi₂Ta₂O₉ and 3.5 times in Sn₂P₂S₆, or 1.9 and 2.3 times other published values, which we took up only after seeing those misses. No measurement tests the barrier or the field."}, "notes": ["The polarisation is the change from the reference, a non-polar structure halfway to the reversed crystal, on the one branch that the Berry phase follows over 7 points of a path from there to the crystal, which are interpolated and not relaxed. It is the charge that this route carries, and one that moves other atoms, or turns whole molecules, can give another size or the opposite sign.", "The components add as vectors along the cell's oblique axes, and so aren't projections.", "The reference was relaxed with its symmetry held, and is given with its own axes, origin and order of sites.", "The ideal field comes from the path's steepest slope of the energy against the polarisation, with the whole crystal turning over at once. Real crystals switch at far lower fields, by moving the walls between domains, if they don't break down first.", "References were sought only in the crystal's primitive cell. An antipolar order that needs a larger cell wasn't tried, and could lie far lower, even below the crystal.", "Where a cation has a lone pair, as Pb, Bi and Sn can, r²SCAN can greatly overstate the polar distortion, as it did in PbTiO₃ and Sn₂P₂S₆.", "The values leave out spin–orbit coupling.", "The remaining notes are on the crystal's structure and ground state.", "The gap in r²SCAN is typically 20 to 30% too narrow, by our tests.", "With spin–orbit coupling a gap in r²SCAN is usually too narrow, so it needn't be nearer the real one than the gap without."], "caution": "Some of these results are doubtful; see the notes after them.", "values": {"spontaneous_polarisation_μC_per_cm2": 4.9, "switching_barrier_upper_bound_meV_per_atom": 6.1, "polar_well_depth_upper_bound_meV_per_atom": 5.1, "ideal_switching_field_upper_bound_MV_per_cm": 52.8, "its_components_along_the_axes_μC_per_cm2": {"a": 5.2, "b": -0.9, "c": -1.6}, "quanta_between_branches_μC_per_cm2": {"a": 16.5, "b": 16.6, "c": 37.9}, "shifts_along_the_polarisation_Å": {"Ba1": -0.01, "Ba2": 0.0, "Ba3": 0.05, "Ba4": 0.05, "Pb1": 0.27, "Pb2": 0.17, "Zn1": -0.01, "Zn2": -0.02, "Zn3": 0.0, "Zn4": 0.05, "B1": -0.11, "B2": 0.0, "B3": 0.02, "B4": -0.01, "B5": -0.01, "B6": 0.0, "B7": -0.03, "B8": 0.01, "B9": 0.01, "B10": 0.0, "B11": 0.03, "B12": 0.01, "B13": -0.03, "B14": 0.19, "O1": -0.04, "O2": 0.03, "O3": 0.33, "O4": -0.02, "O5": -0.01, "O6": 0.0, "O7": -0.16, "O8": 0.01, "O9": -0.03, "O10": -0.05, "O11": -0.02, "O12": -0.02, "O13": 0.02, "O14": 0.02, "O15": 0.0, "O16": -0.01, "O17": 0.0, "O18": 0.0, "O19": -0.01, "O20": 0.03, "O21": 0.01, "O22": 0.06, "O23": -0.04, "O24": 0.19, "O25": 0.02, "O26": 0.01, "O27": -0.02, "O28": -0.02, "O29": 0.01, "O30": -0.42, "O31": 0.14}, "reference_band_gap_eV": 4.05, "reference_energy_above_the_crystal_meV_per_atom": 5.1, "reference_structure": {"space_group": "P-1", "cell": {"a": 7.015, "b": 7.093, "c": 16.288, "alpha": 93.69, "beta": 97.56, "gamma": 119.55}, "sites": [["Ba", "2i", 0.1032, 0.3752, 0.2245], ["Ba", "2i", 0.2114, 0.2202, 0.6241], ["Pb", "2i", 0.3221, 0.68, 0.9927], ["Zn", "2i", 0.1534, 0.4986, 0.45], ["Zn", "2i", 0.2467, 0.3036, 0.8412], ["B", "2i", 0.1059, 0.2223, 0.0061], ["B", "2i", 0.2165, 0.9889, 0.2085], ["B", "2i", 0.2979, 0.18, 0.4114], ["B", "2i", 0.3341, 0.7034, 0.6348], ["B", "2i", 0.3888, 0.7392, 0.7971], ["B", "2i", 0.4116, 0.9081, 0.3904], ["B", "2i", 0.483, 0.865, 0.2015], ["O", "1a", 0, 0, 0], ["O", "2i", 0.0171, 0.9497, 0.2248], ["O", "2i", 0.0463, 0.3494, 0.0503], ["O", "2i", 0.1433, 0.2167, 0.4378], ["O", "2i", 0.1523, 0.5553, 0.5687], ["O", "2i", 0.265, 0.9685, 0.4168], ["O", "2i", 0.2667, 0.8208, 0.2076], ["O", "2i", 0.2678, 0.6285, 0.7128], ["O", "2i", 0.275, 0.5901, 0.8536], ["O", "2i", 0.2802, 0.3274, 0.9645], ["O", "2i", 0.3659, 0.9366, 0.8159], ["O", "2i", 0.3676, 0.6996, 0.3896], ["O", "2i", 0.3705, 0.1904, 0.1931], ["O", "2i", 0.3989, 0.9383, 0.634], ["O", "2i", 0.4705, 0.3246, 0.3778], ["O", "2i", 0.4796, 0.3028, 0.7905]]}}, "structure": {"cell": {"a": 7.021, "b": 7.063, "c": 16.114, "alpha": 79.03, "beta": 82.62, "gamma": 60.36}, "sites": [["Ba", "1a", 0, 0, 0], ["Ba", "1a", 0.0173, 0.5665, 0.2492], ["Ba", "1a", 0.2805, 0.4159, 0.837], ["Ba", "1a", 0.7466, 0.1512, 0.3991], ["Pb", "1a", 0.431, 0.0267, 0.616], ["Pb", "1a", 0.6815, 0.4341, 0.6222], ["Zn", "1a", 0.067, 0.4772, 0.4699], ["Zn", "1a", 0.3509, 0.2845, 0.0743], ["Zn", "1a", 0.6619, 0.2845, 0.1733], ["Zn", "1a", 0.9578, 0.0899, 0.7819], ["B", "1a", 0.1161, 0.5362, 0.6315], ["B", "1a", 0.1263, 0.9665, 0.2141], ["B", "1a", 0.2413, 0.7678, 0.4169], ["B", "1a", 0.3597, 0.044, 0.4248], ["B", "1a", 0.3768, 0.0835, 0.2616], ["B", "1a", 0.3916, 0.919, 0.8274], ["B", "1a", 0.5024, 0.8721, 0.0155], ["B", "1a", 0.5124, 0.6952, 0.2337], ["B", "1a", 0.6298, 0.6465, 0.4238], ["B", "1a", 0.6397, 0.4833, 0.9874], ["B", "1a", 0.6606, 0.5243, 0.8238], ["B", "1a", 0.7813, 0.7981, 0.8325], ["B", "1a", 0.8879, 0.6009, 0.0366], ["B", "1a", 0.9412, 0.9554, 0.6248], ["O", "1a", 0.078, 0.5652, 0.0642], ["O", "1a", 0.083, 0.7273, 0.3994], ["O", "1a", 0.0883, 0.7348, 0.6492], ["O", "1a", 0.1536, 0.1107, 0.2495], ["O", "1a", 0.1866, 0.0852, 0.8373], ["O", "1a", 0.1923, 0.9701, 0.4342], ["O", "1a", 0.3037, 0.3544, 0.6618], ["O", "1a", 0.3059, 0.7565, 0.2063], ["O", "1a", 0.3247, 0.1905, 0.4848], ["O", "1a", 0.336, 0.0792, 0.0166], ["O", "1a", 0.3683, 0.1588, 0.3408], ["O", "1a", 0.4099, 0.2319, 0.1947], ["O", "1a", 0.4397, 0.722, 0.8066], ["O", "1a", 0.4595, 0.6004, 0.4173], ["O", "1a", 0.4691, 0.7183, 0.9884], ["O", "1a", 0.5469, 0.8482, 0.2607], ["O", "1a", 0.5629, 0.9653, 0.8328], ["O", "1a", 0.5809, 0.8458, 0.4429], ["O", "1a", 0.6044, 0.3346, 0.0537], ["O", "1a", 0.6515, 0.4082, 0.9078], ["O", "1a", 0.6773, 0.4866, 0.2336], ["O", "1a", 0.6986, 0.3779, 0.764], ["O", "1a", 0.7087, 0.8124, 0.0424], ["O", "1a", 0.7624, 0.0444, 0.5769], ["O", "1a", 0.8293, 0.5965, 0.8153], ["O", "1a", 0.8351, 0.4784, 0.4157], ["O", "1a", 0.8615, 0.4554, 0.0018], ["O", "1a", 0.9338, 0.0024, 0.189], ["O", "1a", 0.9411, 0.8382, 0.8487], ["O", "1a", 0.967, 0.5333, 0.5862], ["O", "1a", 0.9858, 0.0977, 0.657]], "relaxed_in": "r²SCAN", "starting_structure": "a calculated one from the Materials Project"}, "ground_state": {"method": "r²SCAN", "program": "dft", "energy_above_hull_meV_per_atom": 0, "magnetic_order": "none"}, "notes_on_the_results": {"notes": ["The shifts of the crystal's sites run from the reference to the crystal, and are measured from the mean of the O atoms. The largest shift in any direction is 0.65 Å, of O.", "The path has a hump, 60% of the way from the crystal to the reference. It may be far smaller or absent on a better path, and another route could be easier. Without the hump, the barrier would be the reference's own height.", "The path has a gap at every point that was calculated.", "The remaining notes are on the crystal's structure and ground state.", "The ground state's band edges weren't searched for again with spin–orbit coupling, so its gap with that may be too wide."]}, "run_times": {"this_property": ["r²SCAN relaxation (55 atoms, 24 k-points, 10 steps): 74 s on 16 vCPUs (Intel Xeon).", "r²SCAN single point (55 atoms, 72 k-points): 57 s on 16 vCPUs (Intel Xeon).", "r²SCAN single point with band energies, 3 runs (55 atoms, 24 k-points): from 24 s (bands at 15 k-points) to 67 s (bands at 51 k-points) on 16 vCPUs (Intel Xeon), summing to 2.6 min.", "r²SCAN single point with Berry-phase polarisation, 7 runs (55 atoms, 32 k-points): 24 to 58 s each on 16 vCPUs, summing to 4.4 min.", "Together these used 2.5 vCPU-hours."]}}